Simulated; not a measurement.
{"formula": "Ti4CuAlN2", "space_group": "P-6m2", "property": "electric field gradients and quadrupole couplings", "method": {"name": "r²SCAN", "program": "dft", "known_error": "In our tests on 74 crystals, 83 quadrupole couplings of various elements lay typically 10% from the measured ones, and within 25% four times in five, though small ones can be far off."}, "notes": ["The gradients are for atoms at rest. Vzz is the tensor's principal value of largest size. A coupling is the size of eQVzz/h, for the isotope's tabulated quadrupole moment Q (Stone, IAEA, INDC(NDS)-0833, 2021). A site's number counts its element's sites in the structure's order."], "caution": "Some of these results are doubtful; see the notes after them.", "structure": {"cell": {"a": 2.973, "c": 13.288}, "sites": [["Ti", "2g", 0, 0, 0.3317], ["Ti", "2h", "1/3", "2/3", 0.1567], ["Cu", "1a", 0, 0, 0], ["Al", "1d", "1/3", "2/3", 0.5], ["N", "2i", "2/3", "1/3", 0.2436]], "relaxed_in": "r²SCAN", "starting_structure": "a calculated one from the Open Quantum Materials Database"}, "values": {"sites": {"Ti1": {"Vzz_1e21_V_per_m2": 1.31, "asymmetry": 0.0, "isotope": "49Ti", "quadrupole_coupling_size_MHz": 7.85, "highest_NQR_line_MHz": 1.68}, "Ti2": {"Vzz_1e21_V_per_m2": 1.89, "asymmetry": 0.0, "isotope": "49Ti", "quadrupole_coupling_size_MHz": 11.3, "highest_NQR_line_MHz": 2.41}, "Cu": {"Vzz_1e21_V_per_m2": -6.58, "asymmetry": 0.0, "Vzz_axis": "along c", "isotope": "63Cu", "quadrupole_coupling_size_MHz": 35.0, "highest_NQR_line_MHz": 17.5}, "Al": {"Vzz_1e21_V_per_m2": -4.01, "asymmetry": 0.0, "isotope": "27Al", "quadrupole_coupling_size_MHz": 14.2, "highest_NQR_line_MHz": 4.26}, "N": {"Vzz_1e21_V_per_m2": 0.02}}}, "ground_state": {"method": "r²SCAN", "program": "dft", "energy_above_hull_meV_per_atom": 65, "magnetic_order": "none"}, "notes_on_the_results": {"notes": ["By Löwdin's projections, Cu's d orbitals hold 9.66 electrons, and dxy + dx²−y² − (dxz + dyz)/2 − dz² is +0.05, with z along the axis of Vzz. These counts move charge from anions to cations, so they compare only between sites with like neighbours, and to about 0.03 electron. A positive imbalance makes Vzz more positive, but uneven p orbitals, which aren't counted, often outweigh it.", "At Ti1, Ti2, Al and N, a coarser mesh of k-points may change the gradient by up to a quarter, or by 0.04 × 10²¹ V/m² where it is small.", "At N the asymmetry comes out as 0.00, and 14N's coupling and highest NQR line as 0.0091 and 0.0069 MHz. Only Vzz is given as a value, and it shows only that the gradient is near zero, since in a metal so small a one may be mostly the k-mesh's noise."]}, "run_times": {"this_property": ["r²SCAN single point with electric field gradients (8 atoms, 5,103 k-points): 14 s on 16 vCPUs (AMD EPYC).", "r²SCAN single point with electric field gradients (8 atoms, 2,205 k-points): 26 s on 4 vCPUs (AMD EPYC).", "r²SCAN single point (8 atoms, 1,156 k-points): 32 s on 4 vCPUs (AMD EPYC).", "Together these used 7.6 vCPU-minutes."]}}